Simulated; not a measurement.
{"material": "amorphous SiO₂/largely crystalline HfO₂ with an oxide layer of 50% Mg and 50% W", "family": "dipole layers between amorphous silica and largely crystalline hafnia", "design": {"dopant": "Mg", "codopant": "W", "share": 50}, "added_cations_1e14_per_cm2": {"Mg": 3.63, "W": 3.63}, "method": "Learned potentials made this structure. NEP89 quenched the two films, and PET-MAD relaxed them, and then, with every mass set to 25 u, melted the middle of the stack at 5000 K, held it at 3200 K for 4.5 ps, cooled it to 1400 K in 9 ps and then to 100 K, and relaxed it. r²SCAN at 500 eV (PAW, Γ point, dipole correction) then relaxed it for up to 12 steps, towards 0.12 eV/Å. Atoms tagged 0 stayed where the potentials put them, and those tagged 2 moved as one body. The undoped stacks' and crystalline oxides' values were calculated beforehand in the DFT code, with the same PAW files. A threshold shift is the vacuum step of a blank, which is the same stack with a layer of HfO₂, less this stack's.", "check_against_measurements": "This method missed its check: for six elements, differences between mean shifts were 0.32 V off, where 0.25 was allowed and predicting no change gives 0.44. That supports a large change's direction, and not its size. The other quantities are unchecked. No measured shift was compared for W.", "limits": "There is no silicon channel, gate metal or fixed charge, and the layer was put at the interface by hand. The potentials have no explicit long-range electrostatics. PET-MAD's energies favour large dipoles more than r²SCAN's do, so it probably exaggerates differences between layers. The slab's free faces can set its gap. The melt's height is fixed by an assumed volume for each oxide, which the added thickness mostly repeats.", "note": "This is one small glass. Its step scatters from glass to glass by 0.6 to 1.2 V, depending on the layer, so only the mean of many is a prediction. A state's shares are as the DFT code divides it among the atoms, and another division would give other shares.", "zero_of_the_shifts": "The blank only adds HfO₂ to HfO₂, which should shift nothing, yet its vacuum step lies 0.26 ± 0.05 V from that of the stack with no layer, for an unknown cause. So the zero of these shifts is unsure by about that much, and those from the blank were mostly more negative than the measured ones. This layer's mean shift is negative from the blank and positive from the stack with no layer, so the calculation doesn't show which way it moves a threshold.", "threshold_shift_of_all_cells_V": {"mean": -0.218, "standard_error": 0.084, "cells": 128, "mean_from_the_stack_with_no_layer": 0.047}, "r2SCAN": {"vacuum_step_hafnia_less_silica_eV": -2.043, "slab_gap_eV": 2.566, "highest_filled_state_shares": {"O": 0.94, "Si": 0.04, "Hf": 0.0, "W": 0.0, "Mg": 0.01}, "lowest_empty_state_shares": {"O": 0.38, "Si": 0.02, "Hf": 0.0, "W": 0.59, "Mg": 0.0}, "threshold_shift_V": 1.027, "largest_force_left_eV_per_angstrom": 0.116, "dopants": {"Mg": {"effective_coordination_number": 4.41, "oxygen_bond_angstrom": 2.012, "share_of_its_oxygens_on_Si": 0.56, "share_of_its_oxygens_on_Hf": 0.22}, "W": {"effective_coordination_number": 4.32, "oxygen_bond_angstrom": 1.828, "share_of_its_oxygens_on_Si": 0.17, "share_of_its_oxygens_on_Hf": 0.44}}, "Si_O_Si_bridges": 42, "oxygens_on_one_Si": 12, "O_O_bonds": 0}, "structure_from_the_learned_potentials": {"cell_angstrom": [10.5, 10.5, 30.0], "elements": "O Si O O O Si Si Si Si O O Si O O O O Si O O O O O O Si O Si O O O O O Si O O O O Si O O Si O O Si O Si Si O O O Si Si Si Si O Si Si O Si O O O Si Si O O O O O O O O O O Hf O O O Hf Hf Hf O O O Hf O O O O Hf Hf Hf Hf O Hf Hf O O O O O Hf Hf O O O Hf Hf Hf O O O O O O O Hf O O O O O O O Hf O O Hf Hf Hf O O Hf O O O O Hf O O O O O O Hf O O W O Mg O O Mg O O W O W Mg O O O O O W O Mg O O", "tags": "100111011111110000011000110101110111101010111000010100011101000001110001222211122121211111112122112221212221222211121112211212122111221122112212111111111111111111111111", "positions_angstrom": [[4.923, 10.183, 12.292], [4.524, 10.298, 6.14], [1.972, 4.996, 6.686], [3.314, 10.491, 10.187], [4.918, 2.838, 13.853], [7.061, 5.162, 13.79], [3.104, 3.962, 7.257], [0.187, 6.208, 16.963], [5.924, 9.145, 11.473], [0.864, 8.412, 10.733], [6.917, 0.164, 15.314], [0.711, 9.183, 12.169], [3.16, 1.517, 12.448], [7.431, 3.418, 10.86], [4.598, 0.019, 7.778], [3.506, 0.895, 5.477], [0.924, 6.164, 7.152], [7.426, 4.479, 6.534], [9.435, 8.549, 8.85], [0.46, 4.748, 16.307], [7.474, 9.495, 11.808], [1.912, 10.171, 7.082], [0.801, 6.593, 8.721], [9.848, 1.529, 6.485], [0.107, 8.46, 13.469], [5.569, 6.18, 11.487], [3.828, 8.836, 5.916], [8.113, 1.447, 12.379], [4.62, 3.964, 6.59], [6.382, 4.712, 15.197], [1.791, 4.494, 10.91], [10.359, 7.49, 9.79], [3.237, 8.404, 8.435], [7.971, 3.839, 13.407], [5.762, 5.198, 12.752], [3.712, 0.314, 15.417], [3.806, 2.977, 12.643], [7.57, 10.186, 7.734], [9.936, 3.312, 11.706], [2.565, 8.672, 6.961], [10.137, 10.401, 11.929], [9.697, 3.078, 6.891], [8.356, 3.015, 12.1], [5.61, 7.688, 12.034], [3.381, 0.06, 11.812], [2.15, 1.126, 6.36], [9.974, 0.565, 7.798], [9.91, 5.659, 6.768], [6.497, 2.114, 7.121], [3.336, 4.628, 10.328], [7.138, 0.727, 6.55], [8.602, 0.154, 11.541], [8.919, 4.444, 7.239], [8.658, 4.427, 8.858], [4.135, 9.626, 9.063], [7.305, 4.567, 9.741], [5.481, 9.182, 9.899], [5.066, 3.795, 15.327], [6.092, 4.233, 8.736], [4.171, 3.45, 11.132], [2.488, 2.455, 7.256], [8.942, 10.105, 8.616], [6.124, 3.7, 7.192], [1.508, 7.546, 6.478], [8.492, 1.073, 5.705], [6.791, 5.934, 10.442], [8.582, 0.419, 9.961], [9.481, 6.695, 10.836], [3.309, 4.565, 8.722], [6.03, 0.002, 5.604], [0.724, 1.404, 5.628], [4.104, 5.972, 10.794], [3.58, 2.612, 22.705], [5.33, 3.728, 22.986], [0.084, 5.138, 22.504], [5.324, 5.099, 24.455], [1.803, 3.893, 20.85], [7.103, 0.064, 20.44], [7.11, 5.024, 20.322], [7.083, 1.145, 24.096], [7.081, 10.389, 22.514], [5.412, 1.292, 20.246], [1.829, 10.349, 24.468], [5.548, 2.04, 18.275], [7.078, 7.862, 22.697], [7.264, 9.185, 18.965], [3.546, 9.244, 18.971], [2.229, 9.68, 12.487], [1.983, 7.888, 19.051], [3.654, 0.11, 20.438], [0.004, 5.183, 20.347], [1.788, 2.504, 19.088], [3.569, 5.139, 22.504], [8.933, 2.504, 18.968], [8.834, 3.727, 22.989], [8.827, 5.102, 24.456], [1.93, 1.188, 20.612], [5.27, 4.374, 20.839], [8.836, 10.35, 24.466], [5.331, 10.35, 24.469], [5.328, 8.98, 22.996], [3.439, 5.155, 20.322], [3.577, 10.388, 22.512], [0.22, 0.857, 15.421], [0.083, 2.612, 22.707], [3.574, 6.39, 24.09], [1.831, 3.73, 22.993], [0.124, 10.4, 20.366], [0.082, 10.39, 22.508], [0.077, 7.864, 22.7], [5.334, 2.292, 24.515], [1.823, 7.542, 24.519], [8.812, 3.862, 20.759], [1.731, 6.524, 17.564], [5.37, 9.217, 20.78], [3.582, 1.143, 24.096], [7.424, 1.095, 18.242], [1.742, 9.551, 17.041], [1.891, 9.196, 20.856], [1.833, 2.292, 24.523], [5.328, 7.54, 24.518], [0.346, 3.176, 14.116], [6.997, 3.505, 18.905], [7.076, 6.393, 24.085], [0.122, 3.722, 18.958], [7.073, 5.138, 22.5], [5.401, 8.138, 18.606], [8.829, 8.98, 22.992], [0.083, 1.141, 24.096], [0.084, 8.71, 19.128], [1.647, 6.405, 20.362], [8.751, 7.746, 19.317], [7.085, 2.613, 22.702], [8.824, 7.542, 24.516], [3.44, 1.198, 18.398], [8.791, 1.18, 20.527], [1.826, 8.98, 22.993], [3.576, 7.863, 22.705], [6.788, 6.666, 19.186], [4.175, 8.398, 16.811], [1.827, 5.1, 24.466], [8.832, 2.293, 24.522], [8.826, 9.175, 20.892], [0.077, 6.394, 24.089], [9.05, 9.751, 16.847], [3.768, 4.57, 15.662], [3.462, 10.042, 16.987], [7.894, 6.475, 13.729], [5.342, 1.051, 14.673], [8.846, 6.396, 20.743], [9.214, 2.662, 16.83], [0.077, 9.179, 15.558], [1.699, 2.604, 16.912], [3.283, 3.951, 18.708], [7.312, 9.961, 16.895], [0.395, 5.682, 13.082], [0.88, 4.144, 12.549], [9.412, 7.014, 12.784], [0.127, 1.194, 18.81], [2.622, 3.906, 13.228], [5.408, 10.482, 17.659], [5.406, 2.518, 16.312], [10.152, 7.385, 16.092], [0.217, 2.555, 15.868], [6.671, 8.282, 16.826], [2.436, 4.694, 16.93], [4.0, 6.794, 19.295], [9.822, 6.164, 18.432]]}, "structure_after_r2SCAN": {"cell_angstrom": [10.5, 10.5, 30.0], "elements": "O Si O O O Si Si Si Si O O Si O O O O Si O O O O O O Si O Si O O O O O Si O O O O Si O O Si O O Si O Si Si O O O Si Si Si Si O Si Si O Si O O O Si Si O O O O O O O O O O Hf O O O Hf Hf Hf O O O Hf O O O O Hf Hf Hf Hf O Hf Hf O O O O O Hf Hf O O O Hf Hf Hf O O O O O O O Hf O O O O O O O Hf O O Hf Hf Hf O O Hf O O O O Hf O O O O O O Hf O O W O Mg O O Mg O O W O W Mg O O O O O W O Mg O O", "tags": "100111011111110000011000110101110111101010111000010100011101000001110001222211122121211111112122112221212221222211121112211212122111221122112212111111111111111111111111", "positions_angstrom": [[4.898, 10.127, 12.284], [4.524, 10.298, 6.14], [1.972, 4.996, 6.686], [3.299, 10.474, 10.17], [5.074, 2.519, 13.615], [7.16, 5.018, 13.766], [3.104, 3.962, 7.257], [0.261, 5.389, 16.528], [5.909, 9.071, 11.46], [0.917, 8.393, 10.635], [6.906, -0.542, 14.871], [0.739, 8.992, 12.132], [3.081, 1.446, 12.362], [7.424, 3.238, 10.748], [4.598, 0.019, 7.778], [3.506, 0.895, 5.477], [0.924, 6.164, 7.152], [7.426, 4.479, 6.534], [9.435, 8.549, 8.85], [0.53, 3.956, 15.833], [7.432, 9.468, 11.79], [1.912, 10.171, 7.082], [0.801, 6.593, 8.721], [9.848, 1.529, 6.485], [0.256, 8.065, 13.339], [5.606, 6.091, 11.563], [3.828, 8.836, 5.916], [8.201, 1.387, 12.392], [4.62, 3.964, 6.59], [6.649, 4.22, 15.102], [1.845, 4.415, 10.861], [10.361, 7.479, 9.762], [3.237, 8.404, 8.435], [8.204, 3.903, 13.148], [5.784, 5.098, 12.827], [3.837, -0.352, 15.038], [3.861, 2.846, 12.558], [7.57, 10.186, 7.734], [10.009, 3.138, 11.426], [2.565, 8.672, 6.961], [10.097, 10.162, 12.046], [9.697, 3.078, 6.891], [8.451, 2.915, 11.931], [5.622, 7.622, 12.052], [3.334, -0.022, 11.786], [2.15, 1.126, 6.36], [9.974, 0.565, 7.798], [9.91, 5.659, 6.768], [6.497, 2.114, 7.121], [3.395, 4.567, 10.315], [7.138, 0.727, 6.55], [8.625, 0.055, 11.571], [8.919, 4.444, 7.239], [8.658, 4.427, 8.858], [4.135, 9.626, 9.063], [7.31, 4.494, 9.743], [5.458, 9.135, 9.9], [5.33, 3.291, 15.151], [6.092, 4.233, 8.736], [4.221, 3.347, 11.056], [2.488, 2.455, 7.256], [8.942, 10.105, 8.616], [6.124, 3.7, 7.192], [1.508, 7.546, 6.478], [8.492, 1.073, 5.705], [6.846, 5.822, 10.544], [8.657, 0.378, 10.001], [9.517, 6.669, 10.824], [3.309, 4.565, 8.722], [6.03, 0.002, 5.604], [0.724, 1.404, 5.628], [4.156, 5.888, 10.843], [3.677, 1.626, 22.207], [5.427, 2.742, 22.488], [0.18, 4.152, 22.007], [5.42, 4.113, 23.957], [1.913, 2.937, 20.366], [7.198, -0.874, 19.942], [7.213, 4.113, 19.832], [7.18, 0.159, 23.598], [7.177, 9.403, 22.016], [5.505, 0.37, 19.814], [1.926, 9.363, 23.97], [5.625, 1.195, 17.868], [7.174, 6.876, 22.199], [7.359, 8.276, 18.45], [3.654, 8.338, 18.476], [2.234, 9.554, 12.466], [2.109, 6.971, 18.627], [3.763, -0.819, 19.958], [0.095, 4.26, 19.867], [1.886, 1.589, 18.631], [3.665, 4.153, 22.007], [9.034, 1.587, 18.483], [8.93, 2.741, 22.491], [8.924, 4.116, 23.958], [2.015, 0.227, 20.131], [5.378, 3.436, 20.348], [8.932, 9.364, 23.968], [5.427, 9.364, 23.971], [5.424, 7.994, 22.498], [3.55, 4.226, 19.841], [3.674, 9.402, 22.014], [0.356, 0.124, 14.986], [0.179, 1.626, 22.209], [3.67, 5.404, 23.592], [1.927, 2.744, 22.495], [0.211, 9.472, 19.865], [0.179, 9.404, 22.01], [0.173, 6.878, 22.202], [5.431, 1.306, 24.018], [1.919, 6.557, 24.022], [8.913, 2.921, 20.274], [1.806, 5.679, 17.112], [5.472, 8.27, 20.282], [3.678, 0.157, 23.598], [7.492, 0.219, 17.806], [1.837, 8.776, 16.576], [1.998, 8.237, 20.376], [1.93, 1.306, 24.025], [5.425, 6.554, 24.02], [0.487, 2.487, 13.684], [7.109, 2.612, 18.447], [7.172, 5.407, 23.587], [0.227, 2.81, 18.489], [7.17, 4.152, 22.003], [5.499, 7.212, 18.074], [8.925, 7.994, 22.494], [0.179, 0.155, 23.598], [0.183, 7.799, 18.641], [1.757, 5.451, 19.893], [8.833, 6.822, 18.818], [7.181, 1.627, 22.204], [8.92, 6.556, 24.019], [3.525, 0.307, 17.961], [8.899, 0.227, 20.036], [1.923, 7.994, 22.495], [3.672, 6.877, 22.208], [6.885, 5.754, 18.68], [4.258, 7.592, 16.285], [1.924, 4.114, 23.969], [8.928, 1.307, 24.025], [8.903, 8.218, 20.396], [0.173, 5.408, 23.592], [9.086, 9.041, 16.357], [4.076, 4.088, 15.58], [3.564, 9.232, 16.521], [7.879, 6.403, 13.789], [5.408, 0.532, 14.228], [8.928, 5.466, 20.259], [9.3, 1.862, 16.375], [0.201, 8.471, 15.314], [1.812, 1.841, 16.457], [3.418, 3.01, 18.264], [7.341, 9.158, 16.391], [0.314, 5.256, 13.122], [0.939, 3.848, 12.411], [9.446, 6.712, 12.769], [0.23, 0.284, 18.324], [2.696, 3.784, 13.181], [5.492, 9.652, 17.223], [5.588, 1.874, 15.963], [10.187, 6.636, 15.782], [0.315, 1.81, 15.418], [6.741, 7.464, 16.302], [2.51, 3.86, 16.51], [4.093, 5.882, 18.819], [9.923, 5.233, 17.995]]}, "run_times": ["melt and quench of 2 cells with the learned potential PET-MAD, 64 runs (168 atoms): 2,163 to 6,279 s each on 4 vCPUs (AMD EPYC, Intel Xeon).", "r²SCAN relaxation, 128 runs (168 atoms): 108 to 1,215 s each on 16 vCPUs (AMD EPYC, Intel Xeon).", "HSE06 single point, 4 runs (168 atoms): 489 to 774 s each on 16 vCPUs (AMD EPYC)."]}